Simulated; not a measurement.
{"formula": "PtO2", "space_group": "P-3m1", "property": "Seebeck coefficient against doping and temperature", "of": {"carriers": "electrons"}, "method": {"name": "Boltzmann equation at a constant relaxation time, on r²SCAN's bands with spin–orbit coupling and without rVV10", "program": "The DFT code and BoltzTraP2 26.3.1", "known_error": "In our only tests with gaps over 1 eV in r²SCAN, on three oxides and TiCoSb, whose gaps reach 2.2 eV, it fell short of all 14 measured coefficients, typically by a third."}, "notes": ["BoltzTraP2 interpolated the bands from 420 k-points that symmetry leaves distinct, and misses further points near the edges by about 1 meV.", "Each mass is that of one parabolic band with as many electrons and the same conductivity or Seebeck coefficient.", "The values without an axis are for grains of all orientations side by side.", "While one sign of carrier conducts, the coefficient depends on how the relaxation time changes with energy, and not on its length. The second set of values has scattering in proportion to the density of states, which in doped crystals missed measurements by more, nearly always falling short, and sometimes had the wrong sign.", "Doping only moves the Fermi level in the static crystal's bands, which is crude at 10²¹ per cm³. Phonon drag and polarons are left out, and whether the crystal can be so doped or so heated isn't calculated.", "The remaining notes are on the crystal's structure and ground state.", "A real form can lie above another if it is made at high pressure or temperature. DFT can also misrank two forms, as r²SCAN puts rutile above anatase, and hcp Co above bcc.", "In our tests on compounds of Rh, Ir, Pd, Pt or Au with oxygen or a halogen, the gap in r²SCAN+rVV10 was typically 30 to 50% narrower than HSE06's, which may itself be too wide."], "caution": "Some of these results are doubtful; see the notes after them.", "structure": {"cell": {"a": 3.122, "c": 4.024}, "sites": [["Pt", "1a", 0, 0, 0], ["O", "2d", "1/3", "2/3", 0.2308]], "relaxed_in": "r²SCAN+rVV10", "starting_structure": "a calculated one from the Materials Project"}, "values": {"net_doping_per_cm3": [1e+18, 1e+19, 1e+20, 1e+21], "seebeck_coefficient_microvolt_per_K": {"300 K": [-652, -454, -260, -102], "600 K": [-754, -556, -360, -179], "900 K": [-816, -618, -421, -232]}, "seebeck_coefficient_with_scattering_by_density_of_states_microvolt_per_K": {"300 K": [-593, -395, -205, -55], "600 K": [-684, -486, -290, -111], "900 K": [-740, -542, -345, -157]}, "seebeck_coefficient_by_axis_microvolt_per_K": {"a": {"300 K": [-652, -454, -261, -102], "600 K": [-754, -556, -360, -180], "900 K": [-816, -618, -421, -232]}, "c": {"300 K": [-650, -453, -259, -101], "600 K": [-753, -555, -358, -178], "900 K": [-815, -617, -419, -230]}}, "conductivity_over_relaxation_time_1e18_per_ohm_m_s": {"300 K": [0.028, 0.28, 2.8, 25], "600 K": [0.025, 0.25, 2.5, 23], "900 K": [0.021, 0.21, 2.1, 20]}, "conductivity_over_relaxation_time_by_axis_1e18_per_ohm_m_s": {"a": {"300 K": [0.032, 0.32, 3.2, 29], "600 K": [0.028, 0.28, 2.8, 26], "900 K": [0.024, 0.24, 2.4, 23]}, "c": {"300 K": [0.021, 0.21, 2.0, 18], "600 K": [0.018, 0.18, 1.8, 17], "900 K": [0.015, 0.15, 1.5, 14]}}, "undoped_seebeck_coefficient_microvolt_per_K": {"900 K": -446}, "undoped_seebeck_coefficient_with_scattering_by_density_of_states_microvolt_per_K": {"900 K": -629}, "undoped_seebeck_coefficient_by_axis_microvolt_per_K": {"a": {"900 K": -360}, "c": {"900 K": -792}}, "undoped_conductivity_over_relaxation_time_1e18_per_ohm_m_s": {"900 K": 0.00086}, "undoped_conductivity_over_relaxation_time_by_axis_1e18_per_ohm_m_s": {"a": {"900 K": 0.001}, "c": {"900 K": 0.00052}}, "undoped_carriers_of_each_sign_per_cm3": {"900 K": 2.9e+16}, "fermi_level_above_the_conduction_band_bottom_eV": {"300 K": [-0.13, -0.07, -0.01, 0.09], "600 K": [-0.32, -0.2, -0.08, 0.06], "900 K": [-0.54, -0.36, -0.18, 0.01]}, "conductivity_mass_in_electron_masses": {"300 K": [1.0, 1.0, 1.0, 1.1], "600 K": [1.1, 1.1, 1.1, 1.2], "900 K": [1.3, 1.3, 1.3, 1.4]}, "seebeck_mass_in_electron_masses": {"300 K": [3.4, 3.4, 3.4, 3.7], "600 K": [3.8, 3.8, 3.8, 4.0], "900 K": [4.1, 4.1, 4.1, 4.2]}, "highest_power_factor_over_relaxation_time_1e10_W_per_m_K2_s": {"300 K": 27, "600 K": 74, "900 K": 110}, "doping_at_that_power_factor_per_cm3": {"300 K": 7e+20, "600 K": 1e+21, "900 K": 1e+21}, "seebeck_coefficient_at_that_power_factor_microvolt_per_K": {"300 K": -125, "600 K": -179, "900 K": -232}, "gap_of_these_bands_eV": 1.71}, "ground_state": {"method": "r²SCAN+rVV10", "program": "dft", "energy_above_hull_meV_per_atom": 69, "magnetic_order": "none"}, "notes_on_the_results": {"notes": ["The bands have a gap of 1.71 eV, against a gap of 1.68 eV without spin–orbit coupling.", "Within 0.3 eV of their bottom, the conduction bands have minima at a point near k = (0, 0.35, 0.31) (6 valleys). Here k is in the reciprocal axes of the conventional cell. Valleys with a barrier of under 15 meV between them count as one.", "The undoped values hang on the gap, and the coefficient above all on the assumption that electrons and holes have the same relaxation time. At 900 K they hold only for a perfect crystal, since a real one's defects can outnumber so few carriers. At 900 K the coefficient can be tens of μV/K off, since the sums count no state over 18 kT from the Fermi level. At 300 and 600 K the gap is too wide for the sums to give them.", "The highest power factor is sought among the dopings of 10¹⁷ to 10²¹ per cm³ that give the coefficient the carriers' own sign, and leave the Fermi level within 0.5 eV of the gap. At 600 and 900 K it is still rising at one of those limits.", "The remaining notes are on the crystal's structure and ground state.", "The crystal lies 69 meV per atom above another structure of this formula, a measured one (COD 1530633) in space group Pnnm."]}, "run_times": {"this_property": ["r²SCAN single point, 2 runs (3 atoms): 4 s (288 k-points) and 7 s (1,152 k-points) on 4 vCPUs (AMD EPYC).", "r²SCAN single point with band energies, 3 runs (3 atoms, 288 k-points): from 4 s (bands at 30 k-points) to 5 s (bands at 80 k-points) on 4 vCPUs (AMD EPYC), summing to 14 s.", "r²SCAN+SOC single point with band energies, 3 runs (3 atoms, 288 k-points): from 11 s (bands at 61 k-points) to 17 s (bands at 268 k-points) on 4 vCPUs (Intel Xeon), summing to 42 s.", "BoltzTraP2, band interpolation and Boltzmann transport (3 atoms, 4 bands, 420 irreducible k-points): 14 s on 4 vCPUs (AMD EPYC).", "BoltzTraP2, band interpolation and search for valleys (3 atoms, 4 bands, 420 irreducible k-points): 9 s on 4 vCPUs (AMD EPYC).", "Together these used 6.0 vCPU-minutes."]}}